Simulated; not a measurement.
{"step": "Mo(PF3)3* → Mo(PF3)2* + PF3*", "face": "tetragonal MoSi₂(112)", "about": "Part of a network of reactions for the thermal atomic layer deposition of MoSi2 on itself. The slab was cut from the crystal at rev-vdW-DF2's lattice (a = 3.215, c = 7.867 Å), and is 8.3 Å thick, with its lowest 57% of atoms held and Si outermost. In rev-vdW-DF2 it had the lowest surface energy of 19 endings of 9 low-index faces that aren't polar, each in its smallest cell, at chemical potentials midway between those of the film's equilibria with its two neighbouring solids. In rev-vdW-DF2's tests of this slab with Cl, CO and an adatom, a finer k-mesh than the energies' moved an energy of adsorption by up to 0.02 eV (1.8%), a wider cell (where the site was the same) by 0.03 eV (2.3%), and more held layers by 0.09 eV (7.4%), where the percentages are of those energies' mean size. Its outer atoms shift off their symmetric places, in patterns that lie within 0.02 eV a cell of one another. The film is taken to be this form of the crystal, though it may grow in another, or be amorphous.", "method": "Plane-wave PAW DFT in our DFT code. rev-vdW-DF2 made the structures and vibrations, from starts that learned potentials proposed, and r²SCAN+rVV10, optB88-vdW and RPBE are single points on those structures. optB88-vdW is close kin to rev-vdW-DF2, so their agreement shows little, and RPBE has no dispersion, so it binds large fragments too weakly. A star marks what is adsorbed. Each fragment is alone in its cell on a clean face, where a film that grows is crowded and rough. Energies are electronic, with no zero-point energy unless they say so. The slab is Mo32Si80, with its lowest 64 atoms held, in a cell of 1.65 nm² by 25 Å, with a dipole correction. Its k-mesh is 2×2 shifted for structures and 2×2 shifted for energies, which are extrapolated from a Gaussian smearing of 0.2 eV. Each energy had a search for lower electronic states. rev-vdW-DF2's also tested for a magnet, and the other methods have spin only where it found one. Wavenumbers are with the slab held still, so by the reduced mass the stretch of a bond to one of its atoms is too low, by up to about half where that atom is much the lighter. Reactants and products are each at their lowest found, and apart, from runs that aren't among those timed here. Atoms count as bonded within 1.22 times the sum of their covalent radii plus 0.1 Å, and hollows of different stacking aren't told apart.", "search": "The learned potential PET-MAD began 18 scans and 40 guesses with the bonds half made, and refined the lowest, which it also tried at 24 other places. Another learned potential climbed from 32 copies of the lowest tops. DFT tried 4 of the lowest paths, and a lower one may exist. Moves between sites and conformers are taken to be faster than the step. One calculator jumped between all these structures, which is the likely cause of any warning on its trajectory's energy.", "known_errors": ["Against 15 barriers of small molecules on Ru, Rh, Ir and NiAl, derived from measurements (three are those of functionals that match molecular beams, one of them RPBE), the mean absolute error was 0.41 eV (46% of the mean size) in rev-vdW-DF2, 0.50 (55%) in r²SCAN+rVV10, 0.35 (39%) in optB88-vdW and 0.16 (18%) in RPBE. On average rev-vdW-DF2 put the 7 from the gas 0.56 eV (77%) too low, the 5 splittings on the surface 0.29 eV (31%) too low and the 3 recombinations 0.28 eV (22%) too high. In rev-vdW-DF2, 29 differences between them of over 0.2 eV (0.87 on average) were 58% off, and 86% had the right sign. So rev-vdW-DF2 missed our pass mark (0.2 eV and 25%, with differences under 50% off and 85% right in sign). RPBE met it. Trends between faces are barely tested. No measured case had a halogen, a precursor or a large ligand, or was on Mo or a silicide.", "In all 26 whole reactions that were checked against tabulated enthalpies (of metal halides, carbonyls and RuO₄), all four methods put the way from the gaseous precursor to the film too far uphill, by a mean 1.6 to 1.9 eV a molecule (47% to 57% of the mean size). Their spread doesn't show this error, and how it's shared among the steps is unknown.", "A random 162 steps were searched again on PET-MAD alone, about three times as hard and from another seed. In rev-vdW-DF2 its top was over 0.1 eV lower (about 14% of a typical barrier) in 24, and that much higher in 11. Only 10 of the lower ones were converged saddles that lead to the products, and those were at most 0.5 eV lower.", "As a test of the program alone, VASP made r²SCAN+rVV10 single points on the same structures for 1099 steps of smaller fragments without spin. Its barriers differed from our DFT code's by a mean 0.004 eV (0.6% of their mean size), and by at most 0.03."], "outcome": "The top is a saddle that was converged on DFT's forces, with a negative curvature along its mode. DFT relaxations from its two sides gave the structures before and after it. Those could stop at 0.05 eV/Å, so either may be a shelf and no true minimum.", "top_above_the_reactants_eV": {"rev-vdW-DF2": 0.89, "r²SCAN+rVV10": 1.1, "optB88-vdW": 0.82, "RPBE": 0.76, "range": "0.34 eV, 38% of their mean size (0.28 eV without RPBE)"}, "reaction_energy_eV": {"rev-vdW-DF2": 0.2, "r²SCAN+rVV10": 0.29, "optB88-vdW": 0.21, "RPBE": 0.09, "range": "0.20 eV, 101% of their mean size (0.09 eV without RPBE)", "signs": "agree"}, "rates": {"about": "By transition-state theory, at kT/h over the highest in free energy of the top and the two sides, with no tunnelling, diffusion or count of equivalent paths. Where two fragments meet, a constant is per site, and is to be multiplied by both coverages. The adsorbate's atoms vibrate harmonically on a rigid slab, with imaginary modes and those under 50 cm⁻¹ raised to that, which understates the entropy of what is loosely bound.", "°C": [200, 300, 400], "forward": {"rev-vdW-DF2_zero_point_change_to_the_top_eV": -0.05, "rev-vdW-DF2_prefactor_over_the_top_at_300_°C_per_s": "6.0e+13", "log10_rate_constant_per_s": {"rev-vdW-DF2": [4.8, 6.4, 7.5], "r²SCAN+rVV10": [2.5, 4.5, 6.0], "optB88-vdW": [5.5, 7.0, 8.1], "RPBE": [6.1, 7.5, 8.5], "range": [3.6, 3.0, 2.5], "range_without_RPBE": [3.0, 2.5, 2.1]}}, "backward": {"rev-vdW-DF2_zero_point_change_to_the_top_eV": -0.04, "rev-vdW-DF2_prefactor_over_the_top_at_300_°C_per_s": "4.0e+13", "log10_rate_constant_per_s": {"rev-vdW-DF2": [6.6, 7.8, 8.7], "r²SCAN+rVV10": [5.3, 6.8, 7.9], "optB88-vdW": [7.4, 8.6, 9.3], "RPBE": [6.7, 8.0, 8.9], "range": [2.1, 1.8, 1.4], "range_without_RPBE": [2.1, 1.8, 1.4]}}}, "in_rev-vdW-DF2": {"apart": {"Mo(PF3)3*": "Mo to 2 Mo and 5 Si", "Mo(PF3)2*": "Mo to 2 Mo and 5 Si", "PF3*": "P to 1 Mo and 1 Si"}, "along_the_path": {"before": {"eV_against_the_top_on_the_structures_mesh": -0.84, "parting_Mo1–P7_Å": 2.35, "bonded": "Mo to 2 Mo and 5 Si"}, "top": {"eV_against_the_top_on_the_structures_mesh": 0.0, "parting_Mo1–P7_Å": 3.1, "bonded": "Mo to 2 Mo and 5 Si"}, "after": {"eV_against_the_top_on_the_structures_mesh": -0.42, "parting_Mo1–P7_Å": 4.54, "bonded": "Mo to 2 Mo and 5 Si"}}, "at_the_top": {"bonds_to_the_slab_Å": {"Mo1–Si(s)": [2.52, 2.61, 2.64, 2.66, 2.69], "Mo1–Mo(s)": [3.31, 3.39]}, "own_bonds_Å": {"Mo1–P3": 2.38, "F2–P3": 1.58, "P3–F4": 1.59, "P3–F5": 1.58, "Mo1–P7": 3.1, "F6–P7": 1.59, "P7–F8": 1.59, "P7–F9": 1.61, "Mo1–P11": 2.35, "F10–P11": 1.59, "P11–F12": 1.58, "P11–F13": 1.59}, "bader_charge_e": -0.12, "bader_charges_e": {"Mo1": 0.38, "F2": -0.81, "P3": 2.2, "F4": -0.8, "F5": -0.79, "F6": -0.78, "P7": 2.29, "F8": -0.8, "F9": -0.8, "F10": -0.81, "P11": 2.19, "F12": -0.79, "F13": -0.8}, "work_function_eV": {"clean": 4.59, "with_it": 5.02}, "d_band_centre_of_the_bonded_atoms_when_clean_eV": -0.28, "largest_move_of_a_slab_atom_Å": 0.26, "wavenumbers_cm-1": "125i 22 30 34 42 47 50 58 76 79 92 112 114 122 131 179 186 202 210 256 274 316 330 344 352 357 363 443 471 483 736 764 774 783 790 791 798 809 842", "structure_Å": "Mo1 0.00 0.00 0.95; F2 0.89 -2.99 2.46; P3 -0.04 -1.71 2.61; F4 -1.38 -2.49 2.95; F5 0.37 -1.38 4.10; F6 -2.12 0.32 4.16; P7 -2.52 0.61 2.65; F8 -2.69 2.18 2.76; F9 -4.07 0.23 2.81; F10 1.77 2.68 2.28; P11 1.11 1.27 2.59; F12 0.37 1.71 3.92; F13 2.39 0.64 3.28; Si(s) -0.13 -0.03 -1.73; Mo(s) 0.64 -2.47 -1.17; Mo(s) -2.55 0.74 -1.15; Si(s) 1.51 1.59 -0.51; Si(s) -1.64 -1.64 -0.35; Si(s) 2.20 -0.83 0.06; Si(s) -0.91 2.29 0.08"}}, "notes": ["Whatever has over nine atoms other than H is in a wider cell than the rest. Each energy is taken against its own cell's clean slab."], "run_times": ["a search for a fragment's poses with the learned potential PET-MAD (125 atoms): 1,419 s on 16 vCPUs (AMD EPYC).", "a search for a step's saddles with the learned potential PET-MAD (125 atoms): 2,451 s on 16 vCPUs (AMD EPYC).", "rev-vdW-DF2 search for a saddle and its ends in our DFT code, with the learned potential PET-MAD choosing the steps, 2 runs (125 atoms): 1,035 to 1,672 s each on 16 vCPUs (AMD EPYC).", "rev-vdW-DF2 relaxation of a slab in our DFT code (112 atoms): 64 s on 16 vCPUs (AMD EPYC).", "rev-vdW-DF2 single point on a slab in our DFT code, with a search for lower electronic states, 3 runs (112 to 125 atoms): 43 to 208 s each on 16 vCPUs (AMD EPYC).", "r²SCAN+rVV10 single point on a slab in our DFT code, with a search for lower electronic states, 2 runs (112 to 125 atoms): 109 to 131 s each on 16 vCPUs (AMD EPYC).", "optB88-vdW single point on a slab in our DFT code, with a search for lower electronic states, 2 runs (112 to 125 atoms): 40 to 51 s each on 16 vCPUs (AMD EPYC).", "RPBE single point on a slab in our DFT code, with a search for lower electronic states, 2 runs (112 to 125 atoms): 31 to 42 s each on 16 vCPUs (AMD EPYC, Intel Xeon).", "searches for saddles and their ends with a learned potential, and not DFT (125 atoms): 38 s on one shared H100.", "rev-vdW-DF2 force constants of an adsorbate by finite differences in our DFT code, 3 runs (125 atoms): 535 to 672 s each on 16 vCPUs (AMD EPYC)."]}